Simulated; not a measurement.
{"formula": "Pd3Au2In2", "space_group": "C2/m", "property": "band gap", "method": {"name": "HSE06, without phonons or spin–orbit coupling", "program": "dft", "known_error": "In our tests HSE06 closed several narrow gaps, of up to 0.3 eV, and an optical one of 0.75 eV. A zero can also be false where the real crystal has a lower symmetry."}, "structure": {"cell": {"a": 9.058, "b": 4.083, "c": 6.617, "beta": 100.39}, "sites": [["Pd", "2a", 0, 0, 0], ["Pd", "4i", 0.135, 0, 0.4285], ["Au", "4i", 0.4168, 0, 0.2786], ["In", "4i", 0.2966, 0, 0.826]], "relaxed_in": "r²SCAN", "starting_structure": "a calculated one from the Alexandria database"}, "values": {"band_gap_eV": 0.0, "band_gap_with_spin_orbit_eV": null}, "ground_state": {"method": "r²SCAN", "program": "dft", "energy_above_hull_meV_per_atom": 74, "band_gap_eV": 0.0, "band_gap_with_spin_orbit_eV": 0.0, "magnetic_order": "none"}, "notes_on_the_results": {"notes": ["HSE06 with spin–orbit coupling wasn't run, since so plain a metal would have no gap with it either."]}, "run_times": {"this_property": ["HSE06 single point with band energies (7 atoms, 162 k-points, bands at 10 k-points): 17 s on 16 vCPUs (AMD EPYC)."]}}